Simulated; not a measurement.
{"material": "amorphous Al₀.₇Ga₀.₃O₁.₅ on 4H-SiC", "family": "amorphous insulators on GaN and silicon carbide", "design": {"channel": "4H-SiC", "host": "Al", "guest": "Ga", "share": 0.3, "nitrogen": 0}, "what": "one periodic stack of amorphous Al₀.₇Ga₀.₃O₁.₅ and 4H-SiC(0001), with two interfaces", "formula": "Al32Ga14C120H24O81Si120", "method": "Quenched from the melt with the learned potential PET-MAD, and partly relaxed in r²SCAN with the channel's inner planes held. The barriers use this stack's line-up, HSE06 edges for the channel, and dielectric-dependent PBE0 edges for the vibrating glass. The channel is two mirrored halves, whose backs are capped with hydrogen and face each other across a gap.", "check_against_measurements": {"summary": "Barriers for holes were compared with 18 photoemission values from three groups, mostly of simple oxides on GaN. A change of insulator within one group's values was 0.63 eV off, against 1.03 eV for predicting no change, but among the metal oxides alone it was hardly better than predicting no change. Barriers for electrons failed the same check (1.6 eV off, no better than no change), and oxynitrides, the interface's own dipole and the other properties are unchecked.", "properties": {"barrier for holes": {"bar": "missed, with an error in a change of 0.63 eV, where 0.5 was allowed and predicting no change gives 1.03", "least_change_taken_as_resolved": "0.65 eV"}}, "failed": {"barrier for electrons": "an error in a change of 1.63 eV, against a bar of 0.50 and 1.60 for predicting no change"}}, "known_limit": "Against 12 measured cases on GaN and SiC, ten of this method's conduction edges were within about 0.8 eV, as often high as low. MgO's was about 3 eV too low, and that of an oxide of Al and Ti 1.5 eV too high. So a change in the barrier for electrons between insulators was no better than predicting none.", "caveats": ["By our own rule, a cell is partly crystallised if its cations' strongest Bragg peak is over half a perfect crystal's. Glassy ones have 0.15 to 0.4 of it, and some lie between.", "The hybrid's gaps of these glasses can miss those of real films by about 2 eV either way. Silica's is 9.9 eV against a measured 8.9 (Afanas'ev and Stesmans, 2000), and MgO's barriers on GaN are 2.3 eV for holes and 0.1 for electrons, against a measured 1.2 and 2.8 (Supardan and colleagues, 2019)."], "against_photoemission": "This very pair wasn't compared. In the check's Al₂O₃ on 4H-SiC, the insulator's conduction edge over the channel's valence edge is 0.82 eV below one group's measured value, and the barrier for holes is 0.71 eV above one group's measured value. This design may miss by another amount.", "quench_ps": 13.8, "partly_crystallised": false, "strongest_bragg_peak_of_the_cations": 0.196, "barriers_ev": {"electrons": 0.317, "holes": 2.754}, "r2scan_gap_at_one_k_point_ev": 2.673, "largest_force_left_ev_angstrom": 0.093, "structure_from_learned_potential": {"lattice_angstrom": [[9.228, 5.328, 0.0], [-9.228, 5.328, 0.0], [0.0, 0.0, 44.822]], "sites_fractional": [["Si", 0.0039, 0.5105, 0.6129], ["Si", 0.1649, 0.845, 0.6141], ["Si", 0.0016, 0.0113, 0.6117], ["Si", 0.1673, 0.3408, 0.6112], ["Si", 0.3383, 0.6755, 0.6104], ["Si", 0.3303, 0.1699, 0.6109], ["Si", 0.5014, 0.5055, 0.6101], ["Si", 0.6686, 0.839, 0.6099], ["Si", 0.5002, 0.0006, 0.6124], ["Si", 0.6647, 0.3362, 0.6124], ["Si", 0.8344, 0.6743, 0.6121], ["Si", 0.8326, 0.1753, 0.6131], ["C", 0.1695, 0.6769, 0.5986], ["C", 0.3339, 0.0046, 0.5984], ["C", 0.1679, 0.1742, 0.5968], ["C", 0.3348, 0.506, 0.5974], ["C", 0.5022, 0.8381, 0.5962], ["C", 0.4988, 0.3369, 0.5974], ["C", 0.668, 0.6705, 0.5968], ["C", 0.8344, 0.0089, 0.598], ["C", 0.6657, 0.1705, 0.5984], ["C", 0.8337, 0.5048, 0.5991], ["C", 0.9992, 0.8406, 0.598], ["C", 0.9997, 0.3402, 0.5982], ["Si", 0.167, 0.6689, 0.5559], ["Si", 0.3331, 0.0003, 0.5558], ["Si", 0.1668, 0.1678, 0.5551], ["Si", 0.3334, 0.5008, 0.5551], ["Si", 0.5001, 0.8341, 0.5548], ["Si", 0.4996, 0.3336, 0.5552], ["Si", 0.667, 0.6671, 0.5549], ["Si", 0.8338, 0.002, 0.5556], ["Si", 0.6666, 0.1672, 0.5559], ["Si", 0.8335, 0.5007, 0.556], ["Si", 0.9999, 0.8345, 0.5558], ["Si", 0.9995, 0.3343, 0.5558], ["C", 0.1667, 0.5, 0.5413], ["C", 0.3333, 0.8333, 0.5413], ["C", 0.1667, 1.0, 0.5413], ["C", 0.3333, 0.3333, 0.5413], ["C", 0.5, 0.6667, 0.5413], ["C", 0.5, 0.1667, 0.5413], ["C", 0.6667, 0.5, 0.5413], ["C", 0.8333, 0.8333, 0.5413], ["C", 0.6667, 1.0, 0.5413], ["C", 0.8333, 0.3333, 0.5413], ["C", 0.0, 0.6667, 0.5413], ["C", 0.0, 0.1667, 0.5413], ["Si", 0.1667, 0.5, 0.4991], ["Si", 0.3333, 0.8333, 0.4991], ["Si", 0.1667, 1.0, 0.4991], ["Si", 0.3333, 0.3333, 0.4991], ["Si", 0.5, 0.6667, 0.4991], ["Si", 0.5, 0.1667, 0.4991], ["Si", 0.6667, 0.5, 0.4991], ["Si", 0.8333, 0.8333, 0.4991], ["Si", 0.6667, 1.0, 0.4991], ["Si", 0.8333, 0.3333, 0.4991], ["Si", 0.0, 0.6667, 0.4991], ["Si", 0.0, 0.1667, 0.4991], ["C", 0.1667, 0.6667, 0.485], ["C", 0.3333, 0.0, 0.485], ["C", 0.1667, 0.1667, 0.485], ["C", 0.3333, 0.5, 0.485], ["C", 0.5, 0.8333, 0.485], ["C", 0.5, 0.3333, 0.485], ["C", 0.6667, 0.6667, 0.485], ["C", 0.8333, 0.0, 0.485], ["C", 0.6667, 0.1667, 0.485], ["C", 0.8333, 0.5, 0.485], ["C", 0.0, 0.8333, 0.485], ["C", 0.0, 0.3333, 0.485], ["Si", 0.1667, 0.6667, 0.4429], ["Si", 0.3333, 0.0, 0.4429], ["Si", 0.1667, 0.1667, 0.4429], ["Si", 0.3333, 0.5, 0.4429], ["Si", 0.5, 0.8333, 0.4429], ["Si", 0.5, 0.3333, 0.4429], ["Si", 0.6667, 0.6667, 0.4429], ["Si", 0.8333, 0.0, 0.4429], ["Si", 0.6667, 0.1667, 0.4429], ["Si", 0.8333, 0.5, 0.4429], ["Si", 0.0, 0.8333, 0.4429], ["Si", 0.0, 0.3333, 0.4429], ["C", 1.0, 0.5, 0.429], ["C", 0.1667, 0.8333, 0.429], ["C", 0.0, 0.0, 0.429], ["C", 0.1667, 0.3333, 0.429], ["C", 0.3333, 0.6667, 0.429], ["C", 0.3333, 0.1667, 0.429], ["C", 0.5, 0.5, 0.429], ["C", 0.6667, 0.8333, 0.429], ["C", 0.5, 1.0, 0.429], ["C", 0.6667, 0.3333, 0.429], ["C", 0.8333, 0.6667, 0.429], ["C", 0.8333, 0.1667, 0.429], ["Si", 1.0, 0.5, 0.3867], ["Si", 0.1667, 0.8333, 0.3867], ["Si", 0.0, 0.0, 0.3867], ["Si", 0.1667, 0.3333, 0.3867], ["Si", 0.3333, 0.6667, 0.3867], ["Si", 0.3333, 0.1667, 0.3867], ["Si", 0.5, 0.5, 0.3867], ["Si", 0.6667, 0.8333, 0.3867], ["Si", 0.5, 1.0, 0.3867], ["Si", 0.6667, 0.3333, 0.3867], ["Si", 0.8333, 0.6667, 0.3867], ["Si", 0.8333, 0.1667, 0.3867], ["C", 0.1667, 0.6667, 0.3726], ["C", 0.3333, 0.0, 0.3726], ["C", 0.1667, 0.1667, 0.3726], ["C", 0.3333, 0.5, 0.3726], ["C", 0.5, 0.8333, 0.3726], ["C", 0.5, 0.3333, 0.3726], ["C", 0.6667, 0.6667, 0.3726], ["C", 0.8333, 0.0, 0.3726], ["C", 0.6667, 0.1667, 0.3726], ["C", 0.8333, 0.5, 0.3726], ["C", 0.0, 0.8333, 0.3726], ["C", 0.0, 0.3333, 0.3726], ["H", 0.1667, 0.6667, 0.3488], ["H", 0.3333, 0.0, 0.3488], ["H", 0.1667, 0.1667, 0.3488], ["H", 0.3333, 0.5, 0.3488], ["H", 0.5, 0.8333, 0.3488], ["H", 0.5, 0.3333, 0.3488], ["H", 0.6667, 0.6667, 0.3488], ["H", 0.8333, 0.0, 0.3488], ["H", 0.6667, 0.1667, 0.3488], ["H", 0.8333, 0.5, 0.3488], ["H", 0.0, 0.8333, 0.3488], ["H", 0.0, 0.3333, 0.3488], ["Si", 0.9983, 0.498, 0.0022], ["Si", 0.1663, 0.8327, 0.0013], ["Si", 0.0047, 0.0013, 0.9988], ["Si", 0.1608, 0.333, 0.9986], ["Si", 0.3337, 0.6644, 0.9961], ["Si", 0.3353, 0.169, 0.0011], ["Si", 0.4938, 0.4949, 0.0016], ["Si", 0.6685, 0.8289, 0.997], ["Si", 0.5051, 0.0025, 0.9988], ["Si", 0.6636, 0.3302, 0.0007], ["Si", 0.8312, 0.6662, 0.0019], ["Si", 0.8328, 0.1702, 0.0013], ["C", 0.1683, 0.6667, 0.0132], ["C", 0.3341, 0.9994, 0.0133], ["C", 0.1672, 0.1683, 0.0134], ["C", 0.3287, 0.4994, 0.0133], ["C", 0.5011, 0.8315, 0.0113], ["C", 0.5002, 0.3317, 0.0153], ["C", 0.6642, 0.6645, 0.0141], ["C", 0.8346, 0.9997, 0.0117], ["C", 0.6663, 0.1672, 0.0151], ["C", 0.8305, 0.4986, 0.0143], ["C", 0.9998, 0.8336, 0.0145], ["C", 0.9986, 0.3333, 0.0154], ["Si", 0.1679, 0.6669, 0.0559], ["Si", 0.3337, 0.9998, 0.056], ["Si", 0.1666, 0.1673, 0.0559], ["Si", 0.332, 0.5003, 0.0556], ["Si", 0.5002, 0.8325, 0.0548], ["Si", 0.5, 0.3328, 0.0569], ["Si", 0.666, 0.6667, 0.0562], ["Si", 0.8334, 0.9996, 0.0553], ["Si", 0.6664, 0.1667, 0.0566], ["Si", 0.8324, 0.4993, 0.0566], ["Si", 0.0001, 0.8338, 0.0565], ["Si", 0.0, 0.3333, 0.0568], ["C", 0.1667, 0.5, 0.0701], ["C", 0.3333, 0.8333, 0.0701], ["C", 0.1667, 1.0, 0.0701], ["C", 0.3333, 0.3333, 0.0701], ["C", 0.5, 0.6667, 0.0701], ["C", 0.5, 0.1667, 0.0701], ["C", 0.6667, 0.5, 0.0701], ["C", 0.8333, 0.8333, 0.0701], ["C", 0.6667, 1.0, 0.0701], ["C", 0.8333, 0.3333, 0.0701], ["C", 0.0, 0.6667, 0.0701], ["C", 0.0, 0.1667, 0.0701], ["Si", 0.1667, 0.5, 0.1123], ["Si", 0.3333, 0.8333, 0.1123], ["Si", 0.1667, 1.0, 0.1123], ["Si", 0.3333, 0.3333, 0.1123], ["Si", 0.5, 0.6667, 0.1123], ["Si", 0.5, 0.1667, 0.1123], ["Si", 0.6667, 0.5, 0.1123], ["Si", 0.8333, 0.8333, 0.1123], ["Si", 0.6667, 1.0, 0.1123], ["Si", 0.8333, 0.3333, 0.1123], ["Si", 0.0, 0.6667, 0.1123], ["Si", 0.0, 0.1667, 0.1123], ["C", 0.1667, 0.6667, 0.1264], ["C", 0.3333, 0.0, 0.1264], ["C", 0.1667, 0.1667, 0.1264], ["C", 0.3333, 0.5, 0.1264], ["C", 0.5, 0.8333, 0.1264], ["C", 0.5, 0.3333, 0.1264], ["C", 0.6667, 0.6667, 0.1264], ["C", 0.8333, 0.0, 0.1264], ["C", 0.6667, 0.1667, 0.1264], ["C", 0.8333, 0.5, 0.1264], ["C", 0.0, 0.8333, 0.1264], ["C", 0.0, 0.3333, 0.1264], ["Si", 0.1667, 0.6667, 0.1685], ["Si", 0.3333, 0.0, 0.1685], ["Si", 0.1667, 0.1667, 0.1685], ["Si", 0.3333, 0.5, 0.1685], ["Si", 0.5, 0.8333, 0.1685], ["Si", 0.5, 0.3333, 0.1685], ["Si", 0.6667, 0.6667, 0.1685], ["Si", 0.8333, 0.0, 0.1685], ["Si", 0.6667, 0.1667, 0.1685], ["Si", 0.8333, 0.5, 0.1685], ["Si", 0.0, 0.8333, 0.1685], ["Si", 0.0, 0.3333, 0.1685], ["C", 1.0, 0.5, 0.1824], ["C", 0.1667, 0.8333, 0.1824], ["C", 0.0, 0.0, 0.1824], ["C", 0.1667, 0.3333, 0.1824], ["C", 0.3333, 0.6667, 0.1824], ["C", 0.3333, 0.1667, 0.1824], ["C", 0.5, 0.5, 0.1824], ["C", 0.6667, 0.8333, 0.1824], ["C", 0.5, 1.0, 0.1824], ["C", 0.6667, 0.3333, 0.1824], ["C", 0.8333, 0.6667, 0.1824], ["C", 0.8333, 0.1667, 0.1824], ["Si", 1.0, 0.5, 0.2247], ["Si", 0.1667, 0.8333, 0.2247], ["Si", 0.0, 0.0, 0.2247], ["Si", 0.1667, 0.3333, 0.2247], ["Si", 0.3333, 0.6667, 0.2247], ["Si", 0.3333, 0.1667, 0.2247], ["Si", 0.5, 0.5, 0.2247], ["Si", 0.6667, 0.8333, 0.2247], ["Si", 0.5, 1.0, 0.2247], ["Si", 0.6667, 0.3333, 0.2247], ["Si", 0.8333, 0.6667, 0.2247], ["Si", 0.8333, 0.1667, 0.2247], ["C", 0.1667, 0.6667, 0.2388], ["C", 0.3333, 0.0, 0.2388], ["C", 0.1667, 0.1667, 0.2388], ["C", 0.3333, 0.5, 0.2388], ["C", 0.5, 0.8333, 0.2388], ["C", 0.5, 0.3333, 0.2388], ["C", 0.6667, 0.6667, 0.2388], ["C", 0.8333, 0.0, 0.2388], ["C", 0.6667, 0.1667, 0.2388], ["C", 0.8333, 0.5, 0.2388], ["C", 0.0, 0.8333, 0.2388], ["C", 0.0, 0.3333, 0.2388], ["H", 0.1667, 0.6667, 0.2626], ["H", 0.3333, 0.0, 0.2626], ["H", 0.1667, 0.1667, 0.2626], ["H", 0.3333, 0.5, 0.2626], ["H", 0.5, 0.8333, 0.2626], ["H", 0.5, 0.3333, 0.2626], ["H", 0.6667, 0.6667, 0.2626], ["H", 0.8333, 0.0, 0.2626], ["H", 0.6667, 0.1667, 0.2626], ["H", 0.8333, 0.5, 0.2626], ["H", 0.0, 0.8333, 0.2626], ["H", 0.0, 0.3333, 0.2626], ["Al", 0.737, 0.143, 0.6857], ["O", 0.6909, 0.455, 0.7482], ["Ga", 0.9785, 0.0235, 0.9232], ["O", 0.092, 0.5908, 0.8619], ["Ga", 0.5675, 0.8498, 0.8008], ["O", 0.0783, 0.1515, 0.8104], ["O", 0.4037, 0.3956, 0.806], ["O", 0.3213, 0.4576, 0.9003], ["O", 0.3376, 0.9932, 0.9176], ["O", 0.159, 0.064, 0.9112], ["O", 0.8334, 0.3202, 0.9165], ["O", 0.0219, 0.0415, 0.6476], ["Al", 0.2996, 0.6909, 0.8518], ["O", 0.9382, 0.162, 0.9155], ["O", 0.4904, 0.7633, 0.8396], ["Al", 0.9617, 0.4985, 0.8942], ["Ga", 0.5043, 0.9891, 0.741], ["Al", 0.0498, 0.7021, 0.8343], ["O", 0.7759, 0.3092, 0.7042], ["Al", 0.6776, 0.1712, 0.9427], ["O", 0.8351, 0.1878, 0.6501], ["O", 0.9213, 0.4042, 0.75], ["O", 0.9318, 0.9865, 0.851], ["O", 0.0115, 0.295, 0.865], ["O", 0.5892, 0.1621, 0.7571], ["Al", 0.2014, 0.3514, 0.8686], ["O", 0.018, 0.5329, 0.6491], ["Al", 0.2221, 0.0094, 0.9435], ["O", 0.2757, 0.0588, 0.8105], ["O", 0.6472, 0.3174, 0.9627], ["O", 0.5029, 0.6474, 0.7913], ["O", 0.2756, 0.5066, 0.8448], ["Al", 0.4526, 0.9503, 0.8984], ["Al", 0.9561, 0.4552, 0.7119], ["O", 0.1559, 0.8327, 0.9634], ["O", 0.1403, 0.16, 0.6975], ["Al", 0.1404, 0.2206, 0.7742], ["O", 0.2603, 0.0159, 0.7058], ["O", 0.8311, 0.1956, 0.9651], ["O", 0.2913, 0.752, 0.6959], ["Al", 0.3871, 0.4729, 0.7715], ["O", 0.512, 0.5029, 0.6482], ["O", 0.4605, 0.2811, 0.9085], ["O", 0.3285, 0.1771, 0.6484], ["Al", 0.5906, 0.4804, 0.7228], ["O", 0.8262, 0.4022, 0.8635], ["O", 0.9937, 0.5397, 0.8102], ["Al", 0.3219, 0.9275, 0.7973], ["O", 0.586, 0.287, 0.8319], ["O", 0.6377, 0.0622, 0.909], ["O", 0.0048, 0.6453, 0.7073], ["Al", 0.8151, 0.1769, 0.8891], ["O", 0.1292, 0.3263, 0.9632], ["Al", 0.5812, 0.1144, 0.839], ["O", 0.9549, 0.6455, 0.9092], ["O", 0.8412, 0.67, 0.9646], ["Al", 0.9365, 0.9989, 0.7175], ["O", 0.3506, 0.6809, 0.6475], ["Ga", 0.0386, 0.2354, 0.6753], ["Ga", 0.91, 0.8183, 0.8696], ["Al", 0.295, 0.1924, 0.7189], ["O", 0.4412, 0.0546, 0.867], ["O", 0.4623, 0.325, 0.7014], ["O", 0.303, 0.269, 0.7541], ["O", 0.8565, 0.6498, 0.8457], ["Al", 0.7132, 0.4666, 0.8474], ["O", 0.4809, 0.4703, 0.9662], ["Al", 0.6335, 0.6765, 0.6676], ["O", 0.8493, 0.8368, 0.9088], ["O", 0.9203, 0.2775, 0.8107], ["O", 0.6409, 0.3285, 0.6486], ["O", 0.5023, 0.9803, 0.6481], ["Al", 0.8811, 0.9185, 0.7759], ["O", 0.1866, 0.4106, 0.7734], ["Al", 0.5136, 0.3524, 0.9452], ["Ga", 0.5918, 0.7518, 0.7333], ["Ga", 0.1841, 0.5797, 0.6709], ["O", 0.3453, 0.1723, 0.964], ["O", 0.6632, 0.8264, 0.6459], ["O", 0.5075, 0.9942, 0.808], ["Ga", 0.0251, 0.4264, 0.783], ["O", 0.3022, 0.8933, 0.7564], ["O", 0.5708, 0.0009, 0.7015], ["Al", 0.4677, 0.8431, 0.6756], ["O", 0.1706, 0.3579, 0.6475], ["Al", 0.3253, 0.117, 0.8892], ["O", 0.0076, 0.0756, 0.7535], ["O", 0.9833, 0.8628, 0.7964], ["Al", 0.8945, 0.699, 0.686], ["O", 0.0883, 0.4228, 0.6968], ["O", 0.4879, 0.5509, 0.7385], ["O", 0.706, 0.6122, 0.6968], ["Al", 0.4889, 0.3288, 0.6626], ["O", 0.1541, 0.8688, 0.65], ["O", 0.0974, 0.483, 0.9159], ["Ga", 0.3919, 0.2433, 0.8251], ["O", 0.7731, 0.9607, 0.8004], ["O", 0.5437, 0.7384, 0.6933], ["Al", 0.9894, 0.3274, 0.9405], ["Al", 0.7378, 0.7119, 0.9377], ["O", 0.2881, 0.2342, 0.8615], ["O", 0.8226, 0.6822, 0.6488], ["Al", 0.1424, 0.0093, 0.6717], ["Al", 0.7266, 0.3183, 0.7438], ["O", 0.241, 0.777, 0.8223], ["Ga", 0.4919, 0.4588, 0.8931], ["O", 0.8746, 0.1059, 0.6995], ["O", 0.0313, 0.9975, 0.9622], ["O", 0.53, 0.0285, 0.9634], ["Ga", 0.9983, 0.657, 0.9472], ["O", 0.5734, 0.5159, 0.8561], ["O", 0.6855, 0.811, 0.9612], ["O", 0.9788, 0.883, 0.6956], ["O", 0.7383, 0.1085, 0.8521], ["O", 0.3603, 0.7562, 0.8923], ["Al", 0.0809, 0.992, 0.8246], ["Al", 0.8883, 0.1046, 0.8276], ["Ga", 0.2926, 0.6013, 0.9207], ["O", 0.3324, 0.662, 0.9596], ["O", 0.7899, 0.8483, 0.7407], ["O", 0.0952, 0.8756, 0.8536], ["O", 0.9909, 0.4973, 0.9655], ["Ga", 0.2009, 0.8277, 0.7186], ["Al", 0.9712, 0.4109, 0.8401], ["O", 0.632, 0.5429, 0.9213], ["Ga", 0.4663, 0.5741, 0.8297], ["O", 0.5376, 0.8531, 0.7578]]}, "structure_after_r2scan": {"lattice_angstrom": [[9.228, 5.328, 0.0], [-9.228, 5.328, 0.0], [0.0, 0.0, 44.822]], "sites_fractional": [["Si", 0.0038, 0.507, 0.6129], ["Si", 0.1645, 0.841, 0.6137], ["Si", 0.0013, 0.008, 0.6116], ["Si", 0.1668, 0.3375, 0.611], ["Si", 0.338, 0.6719, 0.6101], ["Si", 0.3301, 0.1665, 0.6107], ["Si", 0.5006, 0.5019, 0.61], ["Si", 0.6674, 0.8353, 0.6101], ["Si", 0.5001, 0.9971, 0.6125], ["Si", 0.6646, 0.3331, 0.6123], ["Si", 0.8339, 0.6716, 0.6119], ["Si", 0.8323, 0.1716, 0.6131], ["C", 0.1692, 0.6738, 0.5985], ["C", 0.334, 0.0016, 0.5984], ["C", 0.1674, 0.1711, 0.5968], ["C", 0.3344, 0.5027, 0.5972], ["C", 0.5019, 0.8353, 0.5962], ["C", 0.4985, 0.3341, 0.5973], ["C", 0.6672, 0.6676, 0.5968], ["C", 0.8337, 0.0052, 0.5982], ["C", 0.6655, 0.1675, 0.5985], ["C", 0.8337, 0.5025, 0.5992], ["C", 0.9988, 0.8378, 0.5979], ["C", 0.9992, 0.3371, 0.5982], ["Si", 0.167, 0.6684, 0.5559], ["Si", 0.3333, 0.9997, 0.5558], ["Si", 0.1667, 0.1673, 0.5551], ["Si", 0.3335, 0.5002, 0.555], ["Si", 0.5002, 0.8338, 0.5548], ["Si", 0.4995, 0.3331, 0.5551], ["Si", 0.6668, 0.6666, 0.555], ["Si", 0.8335, 0.0013, 0.5557], ["Si", 0.6665, 0.1666, 0.5559], ["Si", 0.8335, 0.5002, 0.5561], ["Si", 0.9998, 0.8341, 0.5557], ["Si", 0.9993, 0.3337, 0.5558], ["C", 0.1667, 0.5, 0.5413], ["C", 0.3333, 0.8333, 0.5413], ["C", 0.1667, 1.0, 0.5413], ["C", 0.3333, 0.3333, 0.5413], ["C", 0.5, 0.6667, 0.5413], ["C", 0.5, 0.1667, 0.5413], ["C", 0.6667, 0.5, 0.5413], ["C", 0.8333, 0.8333, 0.5413], ["C", 0.6667, 1.0, 0.5413], ["C", 0.8333, 0.3333, 0.5413], ["C", 0.0, 0.6667, 0.5413], ["C", 0.0, 0.1667, 0.5413], ["Si", 0.1667, 0.5, 0.4991], ["Si", 0.3333, 0.8333, 0.4991], ["Si", 0.1667, 1.0, 0.4991], ["Si", 0.3333, 0.3333, 0.4991], ["Si", 0.5, 0.6667, 0.4991], ["Si", 0.5, 0.1667, 0.4991], ["Si", 0.6667, 0.5, 0.4991], ["Si", 0.8333, 0.8333, 0.4991], ["Si", 0.6667, 1.0, 0.4991], ["Si", 0.8333, 0.3333, 0.4991], ["Si", 0.0, 0.6667, 0.4991], ["Si", 0.0, 0.1667, 0.4991], ["C", 0.1667, 0.6667, 0.485], ["C", 0.3333, 0.0, 0.485], ["C", 0.1667, 0.1667, 0.485], ["C", 0.3333, 0.5, 0.485], ["C", 0.5, 0.8333, 0.485], ["C", 0.5, 0.3333, 0.485], ["C", 0.6667, 0.6667, 0.485], ["C", 0.8333, 0.0, 0.485], ["C", 0.6667, 0.1667, 0.485], ["C", 0.8333, 0.5, 0.485], ["C", 0.0, 0.8333, 0.485], ["C", 0.0, 0.3333, 0.485], ["Si", 0.1667, 0.6667, 0.4429], ["Si", 0.3333, 0.0, 0.4429], ["Si", 0.1667, 0.1667, 0.4429], ["Si", 0.3333, 0.5, 0.4429], ["Si", 0.5, 0.8333, 0.4429], ["Si", 0.5, 0.3333, 0.4429], ["Si", 0.6667, 0.6667, 0.4429], ["Si", 0.8333, 0.0, 0.4429], ["Si", 0.6667, 0.1667, 0.4429], ["Si", 0.8333, 0.5, 0.4429], ["Si", 0.0, 0.8333, 0.4429], ["Si", 0.0, 0.3333, 0.4429], ["C", 1.0, 0.5, 0.429], ["C", 0.1667, 0.8333, 0.429], ["C", 0.0, 0.0, 0.429], ["C", 0.1667, 0.3333, 0.429], ["C", 0.3333, 0.6667, 0.429], ["C", 0.3333, 0.1667, 0.429], ["C", 0.5, 0.5, 0.429], ["C", 0.6667, 0.8333, 0.429], ["C", 0.5, 1.0, 0.429], ["C", 0.6667, 0.3333, 0.429], ["C", 0.8333, 0.6667, 0.429], ["C", 0.8333, 0.1667, 0.429], ["Si", 1.0, 0.5, 0.3867], ["Si", 0.1667, 0.8333, 0.3867], ["Si", 0.0, 0.0, 0.3867], ["Si", 0.1667, 0.3333, 0.3867], ["Si", 0.3333, 0.6667, 0.3867], ["Si", 0.3333, 0.1667, 0.3867], ["Si", 0.5, 0.5, 0.3867], ["Si", 0.6667, 0.8333, 0.3867], ["Si", 0.5, 1.0, 0.3867], ["Si", 0.6667, 0.3333, 0.3867], ["Si", 0.8333, 0.6667, 0.3867], ["Si", 0.8333, 0.1667, 0.3867], ["C", 0.1667, 0.6667, 0.3726], ["C", 0.3333, 0.0, 0.3726], ["C", 0.1667, 0.1667, 0.3726], ["C", 0.3333, 0.5, 0.3726], ["C", 0.5, 0.8333, 0.3726], ["C", 0.5, 0.3333, 0.3726], ["C", 0.6667, 0.6667, 0.3726], ["C", 0.8333, 0.0, 0.3726], ["C", 0.6667, 0.1667, 0.3726], ["C", 0.8333, 0.5, 0.3726], ["C", 0.0, 0.8333, 0.3726], ["C", 0.0, 0.3333, 0.3726], ["H", 0.1667, 0.6667, 0.3488], ["H", 0.3333, 0.0, 0.3488], ["H", 0.1667, 0.1667, 0.3488], ["H", 0.3333, 0.5, 0.3488], ["H", 0.5, 0.8333, 0.3488], ["H", 0.5, 0.3333, 0.3488], ["H", 0.6667, 0.6667, 0.3488], ["H", 0.8333, 0.0, 0.3488], ["H", 0.6667, 0.1667, 0.3488], ["H", 0.8333, 0.5, 0.3488], ["H", 0.0, 0.8333, 0.3488], ["H", 0.0, 0.3333, 0.3488], ["Si", 0.9982, 0.4954, 0.0018], ["Si", 0.1654, 0.829, 0.0011], ["Si", 0.0046, 0.9986, 0.9987], ["Si", 0.1611, 0.3304, 0.9986], ["Si", 0.3339, 0.6616, 0.996], ["Si", 0.3345, 0.1655, 0.0011], ["Si", 0.4941, 0.492, 0.0009], ["Si", 0.6682, 0.8264, 0.9969], ["Si", 0.5054, 0.9997, 0.9987], ["Si", 0.664, 0.3274, 0.0007], ["Si", 0.8312, 0.6636, 0.0016], ["Si", 0.8329, 0.1674, 0.0014], ["C", 0.1682, 0.664, 0.0131], ["C", 0.3337, 0.9964, 0.0131], ["C", 0.1673, 0.1659, 0.0133], ["C", 0.3297, 0.4969, 0.0131], ["C", 0.501, 0.8291, 0.0113], ["C", 0.5, 0.329, 0.0151], ["C", 0.6639, 0.6616, 0.0138], ["C", 0.8346, 0.9973, 0.0116], ["C", 0.6665, 0.1647, 0.0151], ["C", 0.8307, 0.4965, 0.0141], ["C", 0.9994, 0.831, 0.0143], ["C", 0.9988, 0.3312, 0.0153], ["Si", 0.1678, 0.6663, 0.0558], ["Si", 0.3335, 0.9992, 0.0559], ["Si", 0.1666, 0.1669, 0.0558], ["Si", 0.3322, 0.4998, 0.0555], ["Si", 0.5002, 0.832, 0.0547], ["Si", 0.5, 0.3324, 0.0567], ["Si", 0.6658, 0.666, 0.056], ["Si", 0.8335, 0.9992, 0.0552], ["Si", 0.6664, 0.1664, 0.0566], ["Si", 0.8322, 0.4989, 0.0564], ["Si", 0.9999, 0.8333, 0.0564], ["Si", 0.0, 0.3331, 0.0566], ["C", 0.1667, 0.5, 0.0701], ["C", 0.3333, 0.8333, 0.0701], ["C", 0.1667, 1.0, 0.0701], ["C", 0.3333, 0.3333, 0.0701], ["C", 0.5, 0.6667, 0.0701], ["C", 0.5, 0.1667, 0.0701], ["C", 0.6667, 0.5, 0.0701], ["C", 0.8333, 0.8333, 0.0701], ["C", 0.6667, 1.0, 0.0701], ["C", 0.8333, 0.3333, 0.0701], ["C", 0.0, 0.6667, 0.0701], ["C", 0.0, 0.1667, 0.0701], ["Si", 0.1667, 0.5, 0.1123], ["Si", 0.3333, 0.8333, 0.1123], ["Si", 0.1667, 1.0, 0.1123], ["Si", 0.3333, 0.3333, 0.1123], ["Si", 0.5, 0.6667, 0.1123], ["Si", 0.5, 0.1667, 0.1123], ["Si", 0.6667, 0.5, 0.1123], ["Si", 0.8333, 0.8333, 0.1123], ["Si", 0.6667, 1.0, 0.1123], ["Si", 0.8333, 0.3333, 0.1123], ["Si", 0.0, 0.6667, 0.1123], ["Si", 0.0, 0.1667, 0.1123], ["C", 0.1667, 0.6667, 0.1264], ["C", 0.3333, 0.0, 0.1264], ["C", 0.1667, 0.1667, 0.1264], ["C", 0.3333, 0.5, 0.1264], ["C", 0.5, 0.8333, 0.1264], ["C", 0.5, 0.3333, 0.1264], ["C", 0.6667, 0.6667, 0.1264], ["C", 0.8333, 0.0, 0.1264], ["C", 0.6667, 0.1667, 0.1264], ["C", 0.8333, 0.5, 0.1264], ["C", 0.0, 0.8333, 0.1264], ["C", 0.0, 0.3333, 0.1264], ["Si", 0.1667, 0.6667, 0.1685], ["Si", 0.3333, 0.0, 0.1685], ["Si", 0.1667, 0.1667, 0.1685], ["Si", 0.3333, 0.5, 0.1685], ["Si", 0.5, 0.8333, 0.1685], ["Si", 0.5, 0.3333, 0.1685], ["Si", 0.6667, 0.6667, 0.1685], ["Si", 0.8333, 0.0, 0.1685], ["Si", 0.6667, 0.1667, 0.1685], ["Si", 0.8333, 0.5, 0.1685], ["Si", 0.0, 0.8333, 0.1685], ["Si", 0.0, 0.3333, 0.1685], ["C", 1.0, 0.5, 0.1824], ["C", 0.1667, 0.8333, 0.1824], ["C", 0.0, 0.0, 0.1824], ["C", 0.1667, 0.3333, 0.1824], ["C", 0.3333, 0.6667, 0.1824], ["C", 0.3333, 0.1667, 0.1824], ["C", 0.5, 0.5, 0.1824], ["C", 0.6667, 0.8333, 0.1824], ["C", 0.5, 1.0, 0.1824], ["C", 0.6667, 0.3333, 0.1824], ["C", 0.8333, 0.6667, 0.1824], ["C", 0.8333, 0.1667, 0.1824], ["Si", 1.0, 0.5, 0.2247], ["Si", 0.1667, 0.8333, 0.2247], ["Si", 0.0, 0.0, 0.2247], ["Si", 0.1667, 0.3333, 0.2247], ["Si", 0.3333, 0.6667, 0.2247], ["Si", 0.3333, 0.1667, 0.2247], ["Si", 0.5, 0.5, 0.2247], ["Si", 0.6667, 0.8333, 0.2247], ["Si", 0.5, 1.0, 0.2247], ["Si", 0.6667, 0.3333, 0.2247], ["Si", 0.8333, 0.6667, 0.2247], ["Si", 0.8333, 0.1667, 0.2247], ["C", 0.1667, 0.6667, 0.2388], ["C", 0.3333, 0.0, 0.2388], ["C", 0.1667, 0.1667, 0.2388], ["C", 0.3333, 0.5, 0.2388], ["C", 0.5, 0.8333, 0.2388], ["C", 0.5, 0.3333, 0.2388], ["C", 0.6667, 0.6667, 0.2388], ["C", 0.8333, 0.0, 0.2388], ["C", 0.6667, 0.1667, 0.2388], ["C", 0.8333, 0.5, 0.2388], ["C", 0.0, 0.8333, 0.2388], ["C", 0.0, 0.3333, 0.2388], ["H", 0.1667, 0.6667, 0.2626], ["H", 0.3333, 0.0, 0.2626], ["H", 0.1667, 0.1667, 0.2626], ["H", 0.3333, 0.5, 0.2626], ["H", 0.5, 0.8333, 0.2626], ["H", 0.5, 0.3333, 0.2626], ["H", 0.6667, 0.6667, 0.2626], ["H", 0.8333, 0.0, 0.2626], ["H", 0.6667, 0.1667, 0.2626], ["H", 0.8333, 0.5, 0.2626], ["H", 0.0, 0.8333, 0.2626], ["H", 0.0, 0.3333, 0.2626], ["Al", 0.7387, 0.1334, 0.6857], ["O", 0.686, 0.4385, 0.7488], ["Ga", 0.9795, 0.0152, 0.9231], ["O", 0.0926, 0.5742, 0.8617], ["Ga", 0.5658, 0.8309, 0.8008], ["O", 0.0752, 0.1295, 0.8104], ["O", 0.4, 0.3748, 0.8057], ["O", 0.3214, 0.4453, 0.9], ["O", 0.3386, 0.9838, 0.9179], ["O", 0.1581, 0.0507, 0.9107], ["O", 0.8345, 0.3123, 0.9165], ["O", 0.0216, 0.0359, 0.6477], ["Al", 0.2995, 0.674, 0.8516], ["O", 0.9378, 0.1528, 0.9159], ["O", 0.4892, 0.7442, 0.8394], ["Al", 0.9638, 0.4887, 0.894], ["Ga", 0.5087, 0.9765, 0.7412], ["Al", 0.0486, 0.6824, 0.834], ["O", 0.7783, 0.2997, 0.7043], ["Al", 0.6785, 0.1663, 0.9427], ["O", 0.8362, 0.1811, 0.6502], ["O", 0.9251, 0.3982, 0.7499], ["O", 0.9306, 0.9648, 0.851], ["O", 0.0125, 0.2782, 0.865], ["O", 0.605, 0.1473, 0.758], ["Al", 0.2021, 0.3359, 0.8686], ["O", 0.0203, 0.5273, 0.6492], ["Al", 0.2222, 0.0015, 0.9434], ["O", 0.2743, 0.0401, 0.8104], ["O", 0.647, 0.3124, 0.9625], ["O", 0.5007, 0.6275, 0.7909], ["O", 0.2745, 0.4891, 0.8444], ["Al", 0.4524, 0.938, 0.8989], ["Al", 0.959, 0.4465, 0.7117], ["O", 0.1541, 0.8265, 0.9631], ["O", 0.143, 0.1512, 0.6971], ["Al", 0.1394, 0.2009, 0.7745], ["O", 0.2597, 0.004, 0.7053], ["O", 0.8317, 0.192, 0.9651], ["O", 0.2933, 0.7402, 0.6954], ["Al", 0.3848, 0.4527, 0.7711], ["O", 0.5118, 0.4968, 0.6481], ["O", 0.4615, 0.272, 0.9086], ["O", 0.3282, 0.1722, 0.6482], ["Al", 0.5916, 0.4678, 0.7226], ["O", 0.827, 0.3848, 0.8636], ["O", 0.9897, 0.5192, 0.8103], ["Al", 0.3216, 0.9098, 0.7971], ["O", 0.5869, 0.2692, 0.8315], ["O", 0.6377, 0.0547, 0.9093], ["O", 0.0064, 0.6366, 0.7072], ["Al", 0.815, 0.1666, 0.8892], ["O", 0.1307, 0.3227, 0.9631], ["Al", 0.581, 0.0963, 0.8391], ["O", 0.9599, 0.6393, 0.9081], ["O", 0.84, 0.6658, 0.9641], ["Al", 0.9319, 0.9843, 0.7178], ["O", 0.3521, 0.674, 0.6471], ["Ga", 0.039, 0.2228, 0.6747], ["Ga", 0.913, 0.8004, 0.8707], ["Al", 0.296, 0.1803, 0.7183], ["O", 0.4412, 0.0407, 0.8672], ["O", 0.4635, 0.3131, 0.7012], ["O", 0.3016, 0.251, 0.754], ["O", 0.856, 0.6309, 0.8465], ["Al", 0.713, 0.4478, 0.8473], ["O", 0.4824, 0.4657, 0.9655], ["Al", 0.638, 0.6695, 0.6673], ["O", 0.8509, 0.8284, 0.9091], ["O", 0.9201, 0.2577, 0.8108], ["O", 0.641, 0.3241, 0.6484], ["O", 0.5034, 0.974, 0.6482], ["Al", 0.8788, 0.8988, 0.776], ["O", 0.1842, 0.3903, 0.7736], ["Al", 0.5068, 0.339, 0.9458], ["Ga", 0.5873, 0.7347, 0.7333], ["Ga", 0.1865, 0.5654, 0.6702], ["O", 0.3447, 0.1669, 0.9637], ["O", 0.6595, 0.8192, 0.6462], ["O", 0.5057, 0.9754, 0.8084], ["Ga", 0.0231, 0.4069, 0.7831], ["O", 0.3048, 0.8821, 0.7559], ["O", 0.5729, 0.9897, 0.7016], ["Al", 0.4709, 0.8331, 0.6749], ["O", 0.1709, 0.3527, 0.6475], ["Al", 0.3272, 0.106, 0.8892], ["O", 0.0056, 0.057, 0.7536], ["O", 0.9817, 0.8424, 0.796], ["Al", 0.8957, 0.6897, 0.6857], ["O", 0.0895, 0.4122, 0.6967], ["O", 0.4848, 0.5338, 0.7381], ["O", 0.7071, 0.5992, 0.6966], ["Al", 0.4888, 0.3227, 0.6623], ["O", 0.1522, 0.8618, 0.6497], ["O", 0.0984, 0.4727, 0.9158], ["Ga", 0.3918, 0.2247, 0.825], ["O", 0.7713, 0.941, 0.8005], ["O", 0.5453, 0.727, 0.6933], ["Al", 0.9895, 0.3201, 0.9407], ["Al", 0.7338, 0.7065, 0.9378], ["O", 0.2886, 0.2186, 0.8615], ["O", 0.821, 0.6795, 0.6488], ["Al", 0.1414, 0.0007, 0.6716], ["Al", 0.7301, 0.3079, 0.744], ["O", 0.2394, 0.7572, 0.8215], ["Ga", 0.4938, 0.4496, 0.8928], ["O", 0.8747, 0.0941, 0.6994], ["O", 0.0339, 0.9944, 0.9622], ["O", 0.5321, 0.0242, 0.9634], ["Ga", 0.9954, 0.6512, 0.9467], ["O", 0.5717, 0.4952, 0.8553], ["O", 0.6841, 0.8077, 0.961], ["O", 0.9775, 0.873, 0.6956], ["O", 0.7385, 0.0915, 0.8525], ["O", 0.3617, 0.7439, 0.8921], ["Al", 0.0784, 0.9705, 0.8244], ["Al", 0.8872, 0.0839, 0.8279], ["Ga", 0.2928, 0.5893, 0.921], ["O", 0.3334, 0.6574, 0.9595], ["O", 0.7858, 0.8325, 0.7407], ["O", 0.0951, 0.8556, 0.8533], ["O", 0.9904, 0.4933, 0.965], ["Ga", 0.204, 0.8168, 0.7178], ["Al", 0.9711, 0.3919, 0.8401], ["O", 0.6334, 0.5412, 0.9201], ["Ga", 0.4643, 0.5543, 0.8292], ["O", 0.5325, 0.8344, 0.7581]]}, "definitions": "The barrier for holes is the channel's valence edge less the insulator's, and that for electrons is the insulator's conduction edge less the channel's. By our own rule, the glass's valence edge passes over one filled level for every 20 anions, which in oxides usually puts it 0.2 to 0.7 eV under the highest, and with nitrogen can put it further. Its conduction edge passes over up to as many empty levels that are spread over fewer than ten atoms.", "run_times": ["r²SCAN and HSE06 on the channel's crystal (8 atoms): 8 s on 16 vCPUs (Intel Xeon).", "melt, quench and vibrations of the glass with PET-MAD, 6 runs (125 atoms): 1,809 to 3,033 s each on 4 vCPUs (AMD EPYC, Intel Xeon).", "r²SCAN relaxation of the glass in the DFT code, 6 runs (125 atoms): 130 to 569 s each on 16 vCPUs (AMD EPYC).", "levels of the glass in the DFT code, once with HSE06 and twice with dielectric-dependent PBE0, 6 runs (125 atoms): 205 to 572 s each on 16 vCPUs (AMD EPYC, Intel Xeon).", "melt and quench of the insulator on the channel with PET-MAD, 10 runs (295 atoms): 1,167 to 4,394 s each on 16 vCPUs (AMD EPYC).", "r²SCAN relaxation of the stack in the DFT code, 10 runs (391 atoms): 156 to 462 s each on 16 vCPUs (AMD EPYC, Intel Xeon)."]}